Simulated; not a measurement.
{"formula": "CeHf7O16", "space_group": "P-1", "property": "phonon spectrum", "method": {"name": "harmonic phonons by finite displacements in r²SCAN", "program": "The DFT code for the forces and phonopy 4.13 for the interpolation, with our own scripts for the force constants and sums", "known_error": "In our tests of r²SCAN on insulators without moments, the highest optical frequency at Γ, without any longitudinal shift, was typically 1.3% from the measured one (91 crystals) and the entropy at 298 K 1.2% (62), with nine in ten within about 6 and 4%, but one soft polar mode was 30% too low."}, "notes": ["The force constants are from frozen waves at 8 distinct wavevectors, on a superlattice that is at least 17 Å across.", "The LO–TO splitting is from Born charges and ε∞ found by perturbation theory with r²SCAN.", "The optical frequencies at Γ are without the shift of the longitudinal modes.", "The sums over the modes are given whether or not the crystal survives to each temperature, and leave out anharmonicity and thermal expansion.", "An instability between the calculated wavevectors could be missed, as could a weak one to a uniform strain.", "The Debye temperature is that of a Debye spectrum with the same mean frequency, and can lie far from the usual one, which rests on the sound waves.", "The dispersion's lines are in the reciprocal axes of the conventional cell, and run from Γ up to the wave that doubles the primitive cell. A point with * is interpolated, which is least sure for the lowest branches, and can make a real mode imaginary. At ζ = 0 the longitudinal modes have their shift for that direction. Only the lowest and the highest modes are listed, and … stands for the rest.", "Wavevectors q are in the reciprocal axes of the conventional cell.", "The values leave out spin–orbit coupling.", "The remaining notes are on the crystal's structure and ground state.", "The gap in r²SCAN is typically 20 to 30% too narrow, by our tests."], "structure": {"cell": {"a": 8.584, "b": 8.612, "c": 9.554, "alpha": 110.58, "beta": 107.66, "gamma": 105.43}, "sites": [["Ce", "2i", 0.1283, 0.1184, 0.2786], ["Hf", "2i", 0.1264, 0.6138, 0.7828], ["Hf", "2i", 0.1665, 0.9082, 0.5343], ["Hf", "2i", 0.1692, 0.4147, 0.0368], ["Hf", "2i", 0.3324, 0.5979, 0.4696], ["Hf", "2i", 0.3392, 0.0962, 0.9654], ["Hf", "2i", 0.3753, 0.3843, 0.7178], ["Hf", "2i", 0.3787, 0.8784, 0.215], ["O", "2i", 0.086, 0.6326, 0.3987], ["O", "2i", 0.0994, 0.1407, 0.9066], ["O", "2i", 0.1112, 0.6467, 0.0144], ["O", "2i", 0.1116, 0.1478, 0.5237], ["O", "2i", 0.1328, 0.3654, 0.2395], ["O", "2i", 0.1457, 0.8486, 0.7405], ["O", "2i", 0.2375, 0.4476, 0.8582], ["O", "2i", 0.2383, 0.9346, 0.356], ["O", "2i", 0.2625, 0.5519, 0.6414], ["O", "2i", 0.275, 0.0464, 0.137], ["O", "2i", 0.3675, 0.1541, 0.7632], ["O", "2i", 0.3691, 0.6546, 0.2631], ["O", "2i", 0.3919, 0.8456, 0.9838], ["O", "2i", 0.3981, 0.3623, 0.4954], ["O", "2i", 0.4131, 0.8728, 0.6079], ["O", "2i", 0.4131, 0.3733, 0.1085]], "relaxed_in": "r²SCAN", "starting_structure": "an ordered model of a disordered alloy, made by putting other elements into a structure from the Materials Project or the Crystallography Open Database and relaxing it with the learned potential PET-OMat"}, "values": {"has_imaginary_modes": false, "highest_frequency_cm-1": 780, "optical_frequencies_at_gamma_cm-1": [74, 82, 86, 93, 95, 100, 103, 103, 105, 109, 114, 118, 118, 121, 122, 123, 125, 126, 128, 131, 138, 141, 143, 158, 159, 161, 161, 164, 169, 173, 178, 181, 184, 187, 191, 192, 195, 200, 200, 200, 204, 208, 210, 212, 218, 219, 229, 230, 239, 243, 245, 247, 252, 255, 263, 267, 277, 281, 290, 292, 297, 301, 305, 307, 311, 317, 317, 324, 326, 342, 345, 346, 352, 352, 360, 362, 371, 372, 380, 384, 385, 394, 399, 406, 406, 418, 423, 424, 428, 439, 441, 446, 451, 454, 459, 463, 466, 473, 475, 476, 479, 483, 484, 498, 501, 503, 510, 511, 515, 526, 533, 535, 536, 540, 543, 549, 549, 549, 553, 560, 570, 578, 586, 596, 611, 635, 637, 643, 646, 677, 686, 704, 705, 709, 720, 724, 732, 740, 755, 763, 767], "highest_longitudinal_frequency_at_gamma_cm-1": 780, "frequencies_at_zone_boundary_cm-1": {"q = (1/2, 0, 1/2)": [59, 61, 65, 70, 80, 82, 94, 96, 106, 106, 108, 108, 110, 113, 115, 115, 120, 120, 124, 125, 128, 130, 132, 136, 137, 141, 144, 148, 158, 160, 161, 162, 168, 170, 173, 174, 180, 191, 192, 193, 204, 205, 211, 213, 217, 223, 224, 224, 227, 229, 233, 236, 237, 242, 247, 249, 263, 264, 269, 274, 275, 284, 292, 292, 307, 310, 312, 313, 321, 326, 333, 336, 338, 343, 353, 355, 360, 365, 368, 373, 374, 375, 384, 387, 389, 393, 401, 405, 416, 426, 434, 436, 446, 447, 453, 453, 459, 461, 465, 474, 474, 478, 480, 484, 488, 491, 499, 507, 514, 516, 517, 518, 527, 530, 536, 541, 543, 548, 554, 555, 561, 563, 565, 569, 585, 588, 598, 603, 648, 659, 662, 668, 677, 679, 688, 691, 722, 732, 740, 741, 752, 756, 756, 760], "q = (0, 1/2, 1/2)": [60, 65, 69, 71, 88, 90, 95, 97, 103, 103, 108, 108, 112, 113, 115, 115, 120, 121, 122, 125, 127, 128, 128, 131, 135, 138, 151, 153, 155, 156, 162, 167, 167, 171, 171, 174, 184, 186, 192, 195, 204, 210, 211, 213, 215, 218, 222, 227, 228, 230, 236, 236, 240, 242, 247, 254, 257, 258, 265, 266, 283, 285, 293, 302, 313, 318, 320, 322, 327, 333, 336, 340, 342, 343, 346, 353, 355, 358, 365, 366, 372, 374, 383, 386, 395, 398, 398, 400, 406, 406, 415, 421, 440, 444, 451, 454, 456, 460, 468, 471, 483, 483, 485, 487, 496, 502, 505, 508, 513, 515, 520, 521, 528, 529, 535, 541, 542, 548, 554, 556, 562, 566, 569, 574, 577, 586, 598, 601, 649, 655, 669, 677, 679, 684, 688, 691, 718, 729, 735, 739, 752, 752, 755, 757], "q = (0, 1/2, 0)": [61, 61, 66, 70, 79, 79, 96, 97, 103, 105, 106, 108, 110, 111, 115, 116, 119, 123, 123, 125, 126, 126, 131, 136, 136, 141, 146, 146, 158, 159, 161, 163, 166, 171, 177, 177, 184, 189, 195, 196, 201, 204, 212, 217, 217, 219, 220, 227, 227, 234, 236, 239, 241, 245, 248, 249, 254, 255, 261, 270, 282, 291, 292, 292, 305, 306, 311, 316, 329, 333, 334, 337, 340, 349, 351, 353, 358, 362, 363, 364, 369, 375, 377, 384, 389, 397, 400, 407, 421, 422, 430, 439, 441, 446, 447, 459, 461, 466, 466, 468, 470, 474, 479, 479, 493, 494, 508, 509, 516, 522, 523, 524, 526, 529, 532, 535, 546, 546, 550, 558, 563, 564, 566, 574, 587, 590, 594, 595, 654, 660, 666, 667, 673, 675, 686, 692, 729, 729, 737, 741, 748, 757, 759, 760], "q = (0, 0, 1/2)": [62, 63, 69, 70, 94, 96, 98, 98, 99, 104, 108, 110, 113, 113, 115, 115, 117, 120, 121, 123, 125, 126, 126, 127, 140, 143, 143, 150, 154, 154, 162, 164, 168, 171, 180, 187, 188, 190, 192, 193, 203, 207, 208, 209, 213, 221, 221, 224, 228, 231, 236, 236, 238, 240, 241, 251, 260, 266, 268, 276, 282, 284, 293, 299, 306, 309, 311, 324, 328, 332, 336, 336, 338, 340, 350, 353, 357, 362, 368, 370, 370, 375, 380, 382, 392, 394, 403, 403, 410, 416, 424, 430, 435, 440, 441, 451, 456, 467, 468, 476, 483, 485, 487, 490, 495, 500, 503, 506, 509, 514, 515, 519, 528, 529, 537, 538, 542, 545, 553, 556, 560, 564, 574, 576, 581, 583, 607, 608, 636, 638, 648, 657, 691, 702, 703, 711, 714, 720, 722, 729, 753, 756, 769, 771], "q = (1/2, 0, 0)": [63, 64, 70, 73, 90, 95, 95, 96, 99, 99, 105, 108, 113, 114, 115, 115, 117, 119, 125, 125, 126, 127, 130, 131, 138, 141, 147, 152, 153, 154, 163, 164, 169, 171, 173, 177, 183, 186, 194, 194, 203, 207, 210, 211, 216, 219, 222, 223, 225, 230, 232, 234, 241, 244, 250, 250, 254, 259, 268, 274, 286, 294, 296, 298, 306, 308, 315, 326, 328, 329, 334, 334, 340, 348, 348, 353, 355, 361, 366, 370, 378, 380, 382, 386, 396, 396, 398, 401, 405, 408, 416, 420, 425, 443, 444, 453, 458, 469, 472, 478, 481, 483, 489, 489, 499, 502, 502, 507, 510, 513, 516, 525, 530, 533, 535, 537, 540, 549, 552, 553, 560, 562, 573, 582, 584, 589, 591, 602, 650, 653, 668, 675, 681, 684, 685, 691, 715, 727, 740, 741, 746, 752, 758, 758], "q = (1/2, 1/2, 1/2)": [71, 73, 79, 81, 86, 87, 89, 96, 96, 98, 99, 101, 103, 103, 106, 108, 110, 110, 118, 123, 125, 130, 132, 134, 135, 139, 140, 164, 169, 170, 173, 175, 178, 179, 181, 189, 191, 191, 195, 196, 198, 202, 206, 206, 206, 207, 214, 224, 230, 232, 233, 235, 242, 243, 246, 251, 253, 256, 257, 264, 273, 277, 283, 283, 294, 304, 306, 314, 320, 324, 328, 328, 331, 343, 346, 355, 356, 361, 370, 372, 374, 378, 388, 391, 395, 405, 406, 423, 429, 430, 439, 440, 445, 445, 455, 458, 464, 470, 470, 472, 478, 478, 481, 487, 489, 499, 500, 500, 504, 509, 512, 512, 520, 522, 532, 532, 540, 547, 553, 558, 564, 568, 574, 577, 586, 600, 621, 623, 630, 636, 637, 664, 687, 696, 705, 711, 713, 722, 731, 733, 735, 744, 767, 776], "q = (1/2, 1/2, 0)": [71, 71, 74, 74, 88, 91, 91, 92, 94, 95, 97, 100, 101, 106, 113, 114, 120, 122, 124, 128, 128, 130, 131, 131, 136, 144, 148, 149, 153, 155, 157, 162, 164, 164, 184, 185, 187, 190, 192, 197, 204, 211, 212, 216, 220, 222, 224, 227, 227, 234, 236, 239, 240, 245, 246, 246, 253, 260, 263, 277, 277, 279, 287, 289, 302, 303, 317, 321, 325, 331, 334, 339, 346, 348, 352, 358, 358, 361, 362, 367, 372, 375, 377, 379, 388, 389, 395, 401, 408, 415, 437, 437, 441, 454, 455, 458, 466, 468, 478, 479, 483, 485, 488, 492, 495, 498, 499, 502, 512, 513, 515, 522, 523, 526, 529, 535, 543, 545, 550, 559, 561, 564, 571, 576, 587, 596, 601, 611, 624, 630, 654, 655, 680, 691, 696, 700, 727, 728, 734, 737, 748, 752, 760, 763]}, "dispersion_cm-1": {"(ζ, 0, 0)": {"ζ = 0": [0, 0, 0, 74, 81, 86, 93, 95, 100, 103, 103, 105, 109, 114, 118, 118, 121, 122, "…", 733, 742, 755, 763, 767], "ζ = 1/4*": [32, 38, 65, 82, 86, 89, 92, 95, 99, 102, 104, 106, 107, 111, 114, "…", 738, 744, 754, 759, 765], "ζ = 1/2": [63, 64, 70, 73, 90, 95, 95, 96, 99, 99, 105, 108, 113, 114, 115, 115, "…", 741, 746, 752, 758, 758]}, "(0, ζ, 0)": {"ζ = 0": [0, 0, 0, 74, 81, 86, 93, 95, 100, 103, 103, 105, 109, 114, 118, 118, 121, "…", 737, 755, 762, 763, 768], "ζ = 1/4*": [33, 35, 68, 80, 83, 87, 90, 92, 98, 101, 103, 108, 108, 109, 113, "…", 741, 752, 756, 760, 766], "ζ = 1/2": [61, 61, 66, 70, 79, 79, 96, 97, 103, 105, 106, 108, 110, 111, 115, "…", 741, 748, 757, 759, 760]}, "(0, 0, ζ)": {"ζ = 0": [0, 0, 0, 74, 81, 86, 93, 95, 100, 103, 103, 105, 109, 114, 118, 118, 121, 122, 123, "…", 737, 755, 763, 767, 768], "ζ = 1/4*": [34, 37, 54, 83, 85, 89, 91, 95, 100, 103, 108, 109, 110, 113, 113, "…", 734, 754, 758, 769, 770], "ζ = 1/2": [62, 63, 69, 70, 94, 96, 98, 98, 99, 104, 108, 110, 113, 113, 115, "…", 729, 753, 756, 769, 771]}}, "density_of_states": {"bin_width_cm-1": 40, "percent_of_modes": [0, 2, 10, 9, 7, 8, 6, 5, 7, 6, 5, 6, 7, 7, 4, 2, 3, 3, 4, 1]}, "mean_frequency_cm-1": 355, "mean_frequency_by_element_cm-1": {"Ce": 183, "Hf": 164, "O": 449}, "debye_temperature_of_the_mean_frequency_K": 681, "widest_gap_cm-1": 0, "zero_point_energy_meV_per_atom": 66.0, "vibrational_free_energy_meV_per_atom": {"50 K": 66, "100 K": 64, "200 K": 55, "298 K": 39, "600 K": -48, "1000 K": -218}, "vibrational_entropy_J_per_K_mol_atoms": {"50 K": 1.2, "100 K": 4.8, "200 K": 12.7, "298 K": 19.5, "600 K": 34.5, "1000 K": 46.7}, "isochoric_heat_capacity_J_per_K_mol_atoms": {"50 K": 2.9, "100 K": 7.8, "200 K": 15.1, "298 K": 19.1, "600 K": 23.1, "1000 K": 24.3}, "isochoric_specific_heat_at_298_K_J_per_g_K": 0.279, "mean_on_site_force_constant_N_per_m": {"Ce": 347, "Hf": 360, "O": 216}, "rms_displacement_along_one_axis_at_298_K_Å": {"Ce": 0.056, "Hf": 0.054, "O": 0.075}, "rms_displacement_along_one_axis_at_0_K_Å": {"Ce": 0.029, "Hf": 0.027, "O": 0.054}, "rms_displacement_by_axis_at_298_K_Å": {"Ce": {"a": 0.055, "b": 0.054, "c": 0.06}, "Hf": {"a": 0.054, "b": 0.055, "c": 0.054}, "O": {"a": 0.071, "b": 0.072, "c": 0.079}}}, "ground_state": {"method": "r²SCAN", "program": "dft", "energy_above_hull_meV_per_atom": 33, "magnetic_order": "none"}, "notes_on_the_results": {"notes": ["The zone's boundary is listed only where a wave doubles the cell. The softest mode there has 82% of its kinetic energy on Hf and 11% on O. Hf moves furthest.", "The spectrum has no gap wider than 6 cm⁻¹."]}, "run_times": {"this_property": ["r²SCAN single point, 649 runs: from 56 s (48 atoms, 4×4×4 k-mesh) to 8.5 min (96 atoms, 32 k-points) on 16 vCPUs, summing to 27 h.", "r²SCAN DFPT permittivity and Born charges with their ground state (48 atoms, 36 k-points, 4×4×4 k-mesh for the field's response in a reduced basis): 7.3 min on one H100 GPU.", "phonopy, phonon spectrum and thermal properties from given force constants (48 atoms): 35 s on 4 vCPUs (AMD EPYC).", "phonopy, phonon density of states from given force constants (48 atoms): 11 s on 4 vCPUs (AMD EPYC).", "phonopy, phonon dispersion from given force constants (48 atoms): 4 s on 4 vCPUs (AMD EPYC).", "Together these used 434 vCPU-hours and 7.3 min of an H100."]}}